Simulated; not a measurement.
{"material": "amorphous Hf₀.₈Nb₀.₂O₂.₁ on GaN", "family": "amorphous insulators on GaN and silicon carbide", "design": {"channel": "GaN", "host": "Hf", "guest": "Nb", "share": 0.2, "nitrogen": 0}, "what": "one periodic stack of amorphous Hf₀.₈Nb₀.₂O₂.₁ and GaN(0001), with two interfaces", "formula": "Ga120Hf24Nb6H18N120O72", "method": "Quenched from the melt with the learned potential PET-MAD, and partly relaxed in r²SCAN with the channel's inner planes held. The barriers use this stack's line-up, HSE06 edges for the channel, and dielectric-dependent PBE0 edges for the vibrating glass. The channel is two mirrored halves, whose backs are capped with hydrogen and face each other across a gap.", "check_against_measurements": {"summary": "Barriers for holes were compared with 18 photoemission values from three groups, mostly of simple oxides on GaN. A change of insulator within one group's values was 0.63 eV off, against 1.03 eV for predicting no change, but among the metal oxides alone it was hardly better than predicting no change. Barriers for electrons failed the same check (1.6 eV off, no better than no change), and oxynitrides, the interface's own dipole and the other properties are unchecked.", "properties": {"barrier for holes": {"bar": "missed, with an error in a change of 0.63 eV, where 0.5 was allowed and predicting no change gives 1.03", "least_change_taken_as_resolved": "0.65 eV"}}, "failed": {"barrier for electrons": "an error in a change of 1.63 eV, against a bar of 0.50 and 1.60 for predicting no change"}}, "known_limit": "Against 12 measured cases on GaN and SiC, ten of this method's conduction edges were within about 0.8 eV, as often high as low. MgO's was about 3 eV too low, and that of an oxide of Al and Ti 1.5 eV too high. So a change in the barrier for electrons between insulators was no better than predicting none.", "caveats": ["By our own rule, a cell is partly crystallised if its cations' strongest Bragg peak is over half a perfect crystal's. Glassy ones have 0.15 to 0.4 of it, and some lie between.", "The hybrid's gaps of these glasses can miss those of real films by about 2 eV either way. Silica's is 9.9 eV against a measured 8.9 (Afanas'ev and Stesmans, 2000), and MgO's barriers on GaN are 2.3 eV for holes and 0.1 for electrons, against a measured 1.2 and 2.8 (Supardan and colleagues, 2019)."], "against_photoemission": "This very pair wasn't compared. In the check's HfO₂ on GaN, the barrier for holes is 0.31 eV above the median of 2 series of measurements (whose values span 1.3 eV). This design may miss by another amount.", "quench_ps": 13.8, "partly_crystallised": false, "strongest_bragg_peak_of_the_cations": 0.378, "barriers_ev": {"electrons": 1.494, "holes": 0.902}, "r2scan_gap_at_one_k_point_ev": 2.37, "largest_force_left_ev_angstrom": 0.089, "structure_from_learned_potential": {"lattice_angstrom": [[9.567, 5.524, 0.0], [-9.567, 5.524, 0.0], [0.0, 0.0, 44.528]], "sites_fractional": [["Ga", 0.0039, 0.4979, 0.6291], ["Ga", 0.1635, 0.8274, 0.6299], ["Ga", 0.003, 0.9995, 0.6303], ["Ga", 0.1675, 0.3324, 0.6279], ["Ga", 0.3357, 0.6712, 0.63], ["Ga", 0.3359, 0.1683, 0.6313], ["Ga", 0.5097, 0.5057, 0.627], ["Ga", 0.663, 0.8331, 0.6301], ["Ga", 0.495, 0.0004, 0.6314], ["Ga", 0.6722, 0.3393, 0.6319], ["Ga", 0.8338, 0.6714, 0.632], ["Ga", 0.8321, 0.1635, 0.6274], ["N", 0.1679, 0.6643, 0.6146], ["N", 0.3287, 0.9992, 0.6165], ["N", 0.1697, 0.1673, 0.6155], ["N", 0.3364, 0.5023, 0.6163], ["N", 0.4999, 0.8375, 0.6152], ["N", 0.5047, 0.3339, 0.6157], ["N", 0.672, 0.6728, 0.6146], ["N", 0.8334, 0.9967, 0.6159], ["N", 0.6651, 0.1685, 0.6171], ["N", 0.8381, 0.5048, 0.6171], ["N", 0.9997, 0.8315, 0.6153], ["N", 0.0004, 0.3305, 0.6143], ["Ga", 0.1669, 0.6667, 0.5715], ["Ga", 0.3325, 0.9997, 0.5724], ["Ga", 0.1672, 0.166, 0.5718], ["Ga", 0.3337, 0.5009, 0.5718], ["Ga", 0.5001, 0.8341, 0.5718], ["Ga", 0.5007, 0.3325, 0.5719], ["Ga", 0.6685, 0.6683, 0.5713], ["Ga", 0.8335, 0.9987, 0.5719], ["Ga", 0.6656, 0.167, 0.5724], ["Ga", 0.8338, 0.5012, 0.5726], ["Ga", 0.9997, 0.8325, 0.572], ["Ga", 0.0002, 0.3334, 0.5709], ["N", 0.0, 0.5, 0.5574], ["N", 0.1667, 0.8333, 0.5574], ["N", 0.0, 0.0, 0.5574], ["N", 0.1667, 0.3333, 0.5574], ["N", 0.3333, 0.6667, 0.5574], ["N", 0.3333, 0.1667, 0.5574], ["N", 0.5, 0.5, 0.5574], ["N", 0.6667, 0.8333, 0.5574], ["N", 0.5, 0.0, 0.5574], ["N", 0.6667, 0.3333, 0.5574], ["N", 0.8333, 0.6667, 0.5574], ["N", 0.8333, 0.1667, 0.5574], ["Ga", 0.0, 0.5, 0.5135], ["Ga", 0.1667, 0.8333, 0.5135], ["Ga", 0.0, 0.0, 0.5135], ["Ga", 0.1667, 0.3333, 0.5135], ["Ga", 0.3333, 0.6667, 0.5135], ["Ga", 0.3333, 0.1667, 0.5135], ["Ga", 0.5, 0.5, 0.5135], ["Ga", 0.6667, 0.8333, 0.5135], ["Ga", 0.5, 0.0, 0.5135], ["Ga", 0.6667, 0.3333, 0.5135], ["Ga", 0.8333, 0.6667, 0.5135], ["Ga", 0.8333, 0.1667, 0.5135], ["N", 0.1667, 0.6667, 0.4991], ["N", 0.3333, 1.0, 0.4991], ["N", 0.1667, 0.1667, 0.4991], ["N", 0.3333, 0.5, 0.4991], ["N", 0.5, 0.8333, 0.4991], ["N", 0.5, 0.3333, 0.4991], ["N", 0.6667, 0.6667, 0.4991], ["N", 0.8333, 1.0, 0.4991], ["N", 0.6667, 0.1667, 0.4991], ["N", 0.8333, 0.5, 0.4991], ["N", 0.0, 0.8333, 0.4991], ["N", 1.0, 0.3333, 0.4991], ["Ga", 0.1667, 0.6667, 0.4551], ["Ga", 0.3333, 1.0, 0.4551], ["Ga", 0.1667, 0.1667, 0.4551], ["Ga", 0.3333, 0.5, 0.4551], ["Ga", 0.5, 0.8333, 0.4551], ["Ga", 0.5, 0.3333, 0.4551], ["Ga", 0.6667, 0.6667, 0.4551], ["Ga", 0.8333, 1.0, 0.4551], ["Ga", 0.6667, 0.1667, 0.4551], ["Ga", 0.8333, 0.5, 0.4551], ["Ga", 0.0, 0.8333, 0.4551], ["Ga", 1.0, 0.3333, 0.4551], ["N", 0.0, 0.5, 0.4408], ["N", 0.1667, 0.8333, 0.4408], ["N", 0.0, 0.0, 0.4408], ["N", 0.1667, 0.3333, 0.4408], ["N", 0.3333, 0.6667, 0.4408], ["N", 0.3333, 0.1667, 0.4408], ["N", 0.5, 0.5, 0.4408], ["N", 0.6667, 0.8333, 0.4408], ["N", 0.5, 0.0, 0.4408], ["N", 0.6667, 0.3333, 0.4408], ["N", 0.8333, 0.6667, 0.4408], ["N", 0.8333, 0.1667, 0.4408], ["Ga", 0.0, 0.5, 0.3968], ["Ga", 0.1667, 0.8333, 0.3968], ["Ga", 0.0, 0.0, 0.3968], ["Ga", 0.1667, 0.3333, 0.3968], ["Ga", 0.3333, 0.6667, 0.3968], ["Ga", 0.3333, 0.1667, 0.3968], ["Ga", 0.5, 0.5, 0.3968], ["Ga", 0.6667, 0.8333, 0.3968], ["Ga", 0.5, 0.0, 0.3968], ["Ga", 0.6667, 0.3333, 0.3968], ["Ga", 0.8333, 0.6667, 0.3968], ["Ga", 0.8333, 0.1667, 0.3968], ["N", 0.1667, 0.6667, 0.3824], ["N", 0.3333, 1.0, 0.3824], ["N", 0.1667, 0.1667, 0.3824], ["N", 0.3333, 0.5, 0.3824], ["N", 0.5, 0.8333, 0.3824], ["N", 0.5, 0.3333, 0.3824], ["N", 0.6667, 0.6667, 0.3824], ["N", 0.8333, 1.0, 0.3824], ["N", 0.6667, 0.1667, 0.3824], ["N", 0.8333, 0.5, 0.3824], ["N", 0.0, 0.8333, 0.3824], ["N", 1.0, 0.3333, 0.3824], ["H", 0.3333, 1.0, 0.3595], ["H", 0.1667, 0.1667, 0.3595], ["H", 0.3333, 0.5, 0.3595], ["H", 0.5, 0.8333, 0.3595], ["H", 0.6667, 0.6667, 0.3595], ["H", 0.6667, 0.1667, 0.3595], ["H", 0.8333, 0.5, 0.3595], ["H", 0.0, 0.8333, 0.3595], ["H", 1.0, 0.3333, 0.3595], ["Ga", 0.9994, 0.4955, 0.0017], ["Ga", 0.1638, 0.8316, 0.9996], ["Ga", 0.9977, 0.9987, 0.001], ["Ga", 0.169, 0.3318, 0.9982], ["Ga", 0.3285, 0.6663, 0.9997], ["Ga", 0.336, 0.1665, 0.0019], ["Ga", 0.4998, 0.5025, 0.9994], ["Ga", 0.661, 0.8309, 0.9997], ["Ga", 0.4992, 0.9985, 0.0016], ["Ga", 0.6642, 0.3295, 0.9996], ["Ga", 0.8338, 0.6665, 0.0025], ["Ga", 0.8332, 0.1651, 0.9999], ["N", 0.1628, 0.665, 0.015], ["N", 0.3313, 0.9969, 0.0147], ["N", 0.1673, 0.1649, 0.0146], ["N", 0.332, 0.5006, 0.0134], ["N", 0.4967, 0.831, 0.0148], ["N", 0.5015, 0.336, 0.0141], ["N", 0.6661, 0.6681, 0.015], ["N", 0.8293, 0.9968, 0.0139], ["N", 0.6669, 0.1651, 0.0148], ["N", 0.8309, 0.4962, 0.0143], ["N", 0.9999, 0.8343, 0.015], ["N", 0.0019, 0.3294, 0.0143], ["Ga", 0.1666, 0.6668, 0.0584], ["Ga", 0.3328, 0.9991, 0.0585], ["Ga", 0.1667, 0.1669, 0.0583], ["Ga", 0.333, 0.5, 0.0576], ["Ga", 0.4997, 0.8327, 0.0584], ["Ga", 0.5008, 0.3344, 0.0582], ["Ga", 0.6662, 0.6671, 0.0584], ["Ga", 0.8325, 0.9994, 0.0581], ["Ga", 0.6671, 0.1666, 0.0584], ["Ga", 0.8329, 0.4991, 0.0584], ["Ga", 0.0006, 0.8339, 0.0586], ["Ga", 0.0008, 0.3325, 0.0581], ["N", 0.0, 0.5, 0.0727], ["N", 0.1667, 0.8333, 0.0727], ["N", 0.0, 0.0, 0.0727], ["N", 0.1667, 0.3333, 0.0727], ["N", 0.3333, 0.6667, 0.0727], ["N", 0.3333, 0.1667, 0.0727], ["N", 0.5, 0.5, 0.0727], ["N", 0.6667, 0.8333, 0.0727], ["N", 0.5, 0.0, 0.0727], ["N", 0.6667, 0.3333, 0.0727], ["N", 0.8333, 0.6667, 0.0727], ["N", 0.8333, 0.1667, 0.0727], ["Ga", 0.0, 0.5, 0.1167], ["Ga", 0.1667, 0.8333, 0.1167], ["Ga", 0.0, 0.0, 0.1167], ["Ga", 0.1667, 0.3333, 0.1167], ["Ga", 0.3333, 0.6667, 0.1167], ["Ga", 0.3333, 0.1667, 0.1167], ["Ga", 0.5, 0.5, 0.1167], ["Ga", 0.6667, 0.8333, 0.1167], ["Ga", 0.5, 0.0, 0.1167], ["Ga", 0.6667, 0.3333, 0.1167], ["Ga", 0.8333, 0.6667, 0.1167], ["Ga", 0.8333, 0.1667, 0.1167], ["N", 0.1667, 0.6667, 0.131], ["N", 0.3333, 1.0, 0.131], ["N", 0.1667, 0.1667, 0.131], ["N", 0.3333, 0.5, 0.131], ["N", 0.5, 0.8333, 0.131], ["N", 0.5, 0.3333, 0.131], ["N", 0.6667, 0.6667, 0.131], ["N", 0.8333, 1.0, 0.131], ["N", 0.6667, 0.1667, 0.131], ["N", 0.8333, 0.5, 0.131], ["N", 0.0, 0.8333, 0.131], ["N", 1.0, 0.3333, 0.131], ["Ga", 0.1667, 0.6667, 0.175], ["Ga", 0.3333, 1.0, 0.175], ["Ga", 0.1667, 0.1667, 0.175], ["Ga", 0.3333, 0.5, 0.175], ["Ga", 0.5, 0.8333, 0.175], ["Ga", 0.5, 0.3333, 0.175], ["Ga", 0.6667, 0.6667, 0.175], ["Ga", 0.8333, 1.0, 0.175], ["Ga", 0.6667, 0.1667, 0.175], ["Ga", 0.8333, 0.5, 0.175], ["Ga", 0.0, 0.8333, 0.175], ["Ga", 1.0, 0.3333, 0.175], ["N", 0.0, 0.5, 0.1894], ["N", 0.1667, 0.8333, 0.1894], ["N", 0.0, 0.0, 0.1894], ["N", 0.1667, 0.3333, 0.1894], ["N", 0.3333, 0.6667, 0.1894], ["N", 0.3333, 0.1667, 0.1894], ["N", 0.5, 0.5, 0.1894], ["N", 0.6667, 0.8333, 0.1894], ["N", 0.5, 0.0, 0.1894], ["N", 0.6667, 0.3333, 0.1894], ["N", 0.8333, 0.6667, 0.1894], ["N", 0.8333, 0.1667, 0.1894], ["Ga", 0.0, 0.5, 0.2333], ["Ga", 0.1667, 0.8333, 0.2333], ["Ga", 0.0, 0.0, 0.2333], ["Ga", 0.1667, 0.3333, 0.2333], ["Ga", 0.3333, 0.6667, 0.2333], ["Ga", 0.3333, 0.1667, 0.2333], ["Ga", 0.5, 0.5, 0.2333], ["Ga", 0.6667, 0.8333, 0.2333], ["Ga", 0.5, 0.0, 0.2333], ["Ga", 0.6667, 0.3333, 0.2333], ["Ga", 0.8333, 0.6667, 0.2333], ["Ga", 0.8333, 0.1667, 0.2333], ["N", 0.1667, 0.6667, 0.2477], ["N", 0.3333, 1.0, 0.2477], ["N", 0.1667, 0.1667, 0.2477], ["N", 0.3333, 0.5, 0.2477], ["N", 0.5, 0.8333, 0.2477], ["N", 0.5, 0.3333, 0.2477], ["N", 0.6667, 0.6667, 0.2477], ["N", 0.8333, 1.0, 0.2477], ["N", 0.6667, 0.1667, 0.2477], ["N", 0.8333, 0.5, 0.2477], ["N", 0.0, 0.8333, 0.2477], ["N", 1.0, 0.3333, 0.2477], ["H", 0.3333, 1.0, 0.2706], ["H", 0.1667, 0.1667, 0.2706], ["H", 0.3333, 0.5, 0.2706], ["H", 0.5, 0.8333, 0.2706], ["H", 0.6667, 0.6667, 0.2706], ["H", 0.6667, 0.1667, 0.2706], ["H", 0.8333, 0.5, 0.2706], ["H", 0.0, 0.8333, 0.2706], ["H", 1.0, 0.3333, 0.2706], ["O", 0.7112, 0.3774, 0.6734], ["Hf", 0.8544, 0.5931, 0.8761], ["Hf", 0.6715, 0.1083, 0.8776], ["O", 0.9987, 0.4823, 0.96], ["O", 0.6809, 0.4322, 0.8533], ["O", 0.3206, 0.729, 0.7276], ["Hf", 0.544, 0.8213, 0.8063], ["O", 0.7878, 0.1286, 0.7655], ["O", 0.4723, 0.9821, 0.9032], ["Nb", 0.7864, 0.3886, 0.82], ["O", 0.2723, 0.7193, 0.9062], ["O", 0.5128, 0.0215, 0.7262], ["O", 0.6254, 0.8144, 0.671], ["O", 0.6862, 0.5224, 0.7942], ["Hf", 0.869, 0.0458, 0.9264], ["O", 0.3153, 0.691, 0.959], ["O", 0.822, 0.6944, 0.6737], ["O", 0.9808, 0.1701, 0.7263], ["Nb", 0.7843, 0.4577, 0.7101], ["O", 0.2502, 0.5558, 0.8477], ["Hf", 0.3694, 0.3867, 0.69], ["O", 0.9297, 0.5159, 0.9091], ["Hf", 0.8205, 0.9613, 0.7529], ["O", 0.8908, 0.3484, 0.7184], ["O", 0.6905, 0.5527, 0.9067], ["O", 0.7782, 0.7083, 0.8554], ["O", 0.2005, 0.9612, 0.7173], ["O", 0.1073, 0.2547, 0.8299], ["Hf", 0.2768, 0.445, 0.8162], ["Nb", 0.9985, 0.2855, 0.6932], ["O", 0.8579, 0.2128, 0.9018], ["O", 0.5396, 0.6827, 0.8399], ["O", 0.4708, 0.994, 0.6723], ["O", 0.451, 0.573, 0.7159], ["O", 0.3706, 0.6555, 0.7913], ["O", 0.2922, 0.0817, 0.905], ["O", 0.4046, 0.3035, 0.7241], ["O", 0.6848, 0.9646, 0.9039], ["O", 0.1735, 0.324, 0.6713], ["O", 0.2863, 0.8626, 0.855], ["Hf", 0.0158, 0.8464, 0.6971], ["Hf", 0.3658, 0.7302, 0.8674], ["O", 0.3493, 0.1614, 0.96], ["Hf", 0.1788, 0.1536, 0.9377], ["O", 0.3298, 0.6929, 0.6712], ["Hf", 0.6061, 0.5388, 0.8315], ["Hf", 0.1547, 0.6354, 0.6975], ["O", 0.6456, 0.2461, 0.9034], ["O", 0.5291, 0.534, 0.9587], ["O", 0.7028, 0.8375, 0.7851], ["Nb", 0.1942, 0.9322, 0.8758], ["O", 0.6414, 0.8247, 0.9572], ["Hf", 0.3237, 0.557, 0.7508], ["Hf", 0.5404, 0.3758, 0.7633], ["O", 0.5378, 0.5196, 0.6682], ["Hf", 0.1117, 0.659, 0.9341], ["O", 0.8033, 0.8337, 0.9115], ["Hf", 0.587, 0.1189, 0.7667], ["Hf", 0.4764, 0.8282, 0.9323], ["O", 0.1496, 0.4603, 0.722], ["Hf", 0.4889, 0.8563, 0.6997], ["O", 0.0504, 0.7753, 0.8939], ["Hf", 0.9662, 0.3183, 0.7585], ["O", 0.6584, 0.2963, 0.9582], ["O", 0.1922, 0.314, 0.9579], ["O", 0.9332, 0.5499, 0.8401], ["O", 0.1245, 0.7737, 0.67], ["O", 0.1409, 0.8142, 0.9586], ["O", 0.859, 0.1671, 0.6686], ["O", 0.8297, 0.6724, 0.961], ["Hf", 0.6675, 0.6978, 0.7019], ["O", 0.5014, 0.7116, 0.8982], ["O", 0.1554, 0.4022, 0.7773], ["O", 0.1148, 0.9908, 0.846], ["O", 0.8381, 0.9966, 0.8496], ["O", 0.8412, 0.1718, 0.9581], ["O", 0.5613, 0.9073, 0.8515], ["O", 0.4083, 0.3946, 0.833], ["O", 0.0334, 0.4703, 0.6695], ["Nb", 0.6897, 0.6614, 0.9373], ["O", 0.8989, 0.4106, 0.7856], ["O", 0.027, 0.9885, 0.6702], ["O", 0.6407, 0.8536, 0.7267], ["O", 0.5012, 0.9608, 0.7929], ["O", 0.6766, 0.5374, 0.7264], ["O", 0.8624, 0.8373, 0.725], ["O", 0.4134, 0.456, 0.7739], ["O", 0.4231, 0.1525, 0.7586], ["O", 0.668, 0.3156, 0.7377], ["Hf", 0.3897, 0.1077, 0.713], ["O", 0.6131, 0.2744, 0.796], ["O", 0.7626, 0.233, 0.8409], ["Nb", 0.0056, 0.0664, 0.8284], ["Hf", 0.8297, 0.3311, 0.9324], ["O", 0.0477, 0.121, 0.9047], ["O", 0.9743, 0.0299, 0.7881], ["O", 0.0016, 0.0198, 0.9592], ["Hf", 0.689, 0.8191, 0.8723], ["Hf", 0.4817, 0.1329, 0.9316], ["O", 0.4983, 0.9964, 0.9595], ["O", 0.3649, 0.2061, 0.6722], ["O", 0.9717, 0.6245, 0.7148]]}, "structure_after_r2scan": {"lattice_angstrom": [[9.567, 5.524, 0.0], [-9.567, 5.524, 0.0], [0.0, 0.0, 44.528]], "sites_fractional": [["Ga", 0.0025, 0.4991, 0.6288], ["Ga", 0.1628, 0.8293, 0.6301], ["Ga", 0.002, 0.0006, 0.6302], ["Ga", 0.1658, 0.3332, 0.6277], ["Ga", 0.3346, 0.673, 0.63], ["Ga", 0.335, 0.1699, 0.6315], ["Ga", 0.5091, 0.5067, 0.6271], ["Ga", 0.6615, 0.8341, 0.6301], ["Ga", 0.4954, 0.0019, 0.631], ["Ga", 0.6713, 0.3402, 0.6319], ["Ga", 0.8326, 0.6728, 0.632], ["Ga", 0.8309, 0.1648, 0.6273], ["N", 0.1667, 0.666, 0.6147], ["N", 0.3283, 0.0008, 0.6166], ["N", 0.1689, 0.1684, 0.6155], ["N", 0.3354, 0.5035, 0.6164], ["N", 0.4989, 0.8382, 0.615], ["N", 0.5041, 0.3351, 0.6157], ["N", 0.671, 0.674, 0.6145], ["N", 0.8324, 0.998, 0.6159], ["N", 0.6649, 0.1704, 0.6167], ["N", 0.8368, 0.5061, 0.6169], ["N", 0.9989, 0.8327, 0.6154], ["N", 0.9994, 0.3317, 0.6141], ["Ga", 0.1669, 0.667, 0.5715], ["Ga", 0.3323, 1.0, 0.5725], ["Ga", 0.1672, 0.1662, 0.5718], ["Ga", 0.3336, 0.5011, 0.5719], ["Ga", 0.5, 0.8342, 0.5718], ["Ga", 0.5006, 0.3326, 0.572], ["Ga", 0.6685, 0.6686, 0.5714], ["Ga", 0.8333, 0.9988, 0.572], ["Ga", 0.6655, 0.1672, 0.5723], ["Ga", 0.8336, 0.5014, 0.5726], ["Ga", 0.9996, 0.8327, 0.5721], ["Ga", 0.0001, 0.3334, 0.5709], ["N", 0.0, 0.5, 0.5574], ["N", 0.1667, 0.8333, 0.5574], ["N", 0.0, 0.0, 0.5574], ["N", 0.1667, 0.3333, 0.5574], ["N", 0.3333, 0.6667, 0.5574], ["N", 0.3333, 0.1667, 0.5574], ["N", 0.5, 0.5, 0.5574], ["N", 0.6667, 0.8333, 0.5574], ["N", 0.5, 0.0, 0.5574], ["N", 0.6667, 0.3333, 0.5574], ["N", 0.8333, 0.6667, 0.5574], ["N", 0.8333, 0.1667, 0.5574], ["Ga", 0.0, 0.5, 0.5135], ["Ga", 0.1667, 0.8333, 0.5135], ["Ga", 0.0, 0.0, 0.5135], ["Ga", 0.1667, 0.3333, 0.5135], ["Ga", 0.3333, 0.6667, 0.5135], ["Ga", 0.3333, 0.1667, 0.5135], ["Ga", 0.5, 0.5, 0.5135], ["Ga", 0.6667, 0.8333, 0.5135], ["Ga", 0.5, 0.0, 0.5135], ["Ga", 0.6667, 0.3333, 0.5135], ["Ga", 0.8333, 0.6667, 0.5135], ["Ga", 0.8333, 0.1667, 0.5135], ["N", 0.1667, 0.6667, 0.4991], ["N", 0.3333, 1.0, 0.4991], ["N", 0.1667, 0.1667, 0.4991], ["N", 0.3333, 0.5, 0.4991], ["N", 0.5, 0.8333, 0.4991], ["N", 0.5, 0.3333, 0.4991], ["N", 0.6667, 0.6667, 0.4991], ["N", 0.8333, 1.0, 0.4991], ["N", 0.6667, 0.1667, 0.4991], ["N", 0.8333, 0.5, 0.4991], ["N", 0.0, 0.8333, 0.4991], ["N", 1.0, 0.3333, 0.4991], ["Ga", 0.1667, 0.6667, 0.4551], ["Ga", 0.3333, 1.0, 0.4551], ["Ga", 0.1667, 0.1667, 0.4551], ["Ga", 0.3333, 0.5, 0.4551], ["Ga", 0.5, 0.8333, 0.4551], ["Ga", 0.5, 0.3333, 0.4551], ["Ga", 0.6667, 0.6667, 0.4551], ["Ga", 0.8333, 1.0, 0.4551], ["Ga", 0.6667, 0.1667, 0.4551], ["Ga", 0.8333, 0.5, 0.4551], ["Ga", 0.0, 0.8333, 0.4551], ["Ga", 1.0, 0.3333, 0.4551], ["N", 0.0, 0.5, 0.4408], ["N", 0.1667, 0.8333, 0.4408], ["N", 0.0, 0.0, 0.4408], ["N", 0.1667, 0.3333, 0.4408], ["N", 0.3333, 0.6667, 0.4408], ["N", 0.3333, 0.1667, 0.4408], ["N", 0.5, 0.5, 0.4408], ["N", 0.6667, 0.8333, 0.4408], ["N", 0.5, 0.0, 0.4408], ["N", 0.6667, 0.3333, 0.4408], ["N", 0.8333, 0.6667, 0.4408], ["N", 0.8333, 0.1667, 0.4408], ["Ga", 0.0, 0.5, 0.3968], ["Ga", 0.1667, 0.8333, 0.3968], ["Ga", 0.0, 0.0, 0.3968], ["Ga", 0.1667, 0.3333, 0.3968], ["Ga", 0.3333, 0.6667, 0.3968], ["Ga", 0.3333, 0.1667, 0.3968], ["Ga", 0.5, 0.5, 0.3968], ["Ga", 0.6667, 0.8333, 0.3968], ["Ga", 0.5, 0.0, 0.3968], ["Ga", 0.6667, 0.3333, 0.3968], ["Ga", 0.8333, 0.6667, 0.3968], ["Ga", 0.8333, 0.1667, 0.3968], ["N", 0.1667, 0.6667, 0.3824], ["N", 0.3333, 1.0, 0.3824], ["N", 0.1667, 0.1667, 0.3824], ["N", 0.3333, 0.5, 0.3824], ["N", 0.5, 0.8333, 0.3824], ["N", 0.5, 0.3333, 0.3824], ["N", 0.6667, 0.6667, 0.3824], ["N", 0.8333, 1.0, 0.3824], ["N", 0.6667, 0.1667, 0.3824], ["N", 0.8333, 0.5, 0.3824], ["N", 0.0, 0.8333, 0.3824], ["N", 1.0, 0.3333, 0.3824], ["H", 0.3333, 1.0, 0.3595], ["H", 0.1667, 0.1667, 0.3595], ["H", 0.3333, 0.5, 0.3595], ["H", 0.5, 0.8333, 0.3595], ["H", 0.6667, 0.6667, 0.3595], ["H", 0.6667, 0.1667, 0.3595], ["H", 0.8333, 0.5, 0.3595], ["H", 0.0, 0.8333, 0.3595], ["H", 1.0, 0.3333, 0.3595], ["Ga", 0.9994, 0.4931, 0.0025], ["Ga", 0.1637, 0.8312, 0.0001], ["Ga", 0.9989, 0.9985, 0.001], ["Ga", 0.1698, 0.3313, 0.998], ["Ga", 0.3294, 0.6651, 0.9998], ["Ga", 0.3376, 0.1657, 0.0018], ["Ga", 0.5007, 0.5013, 0.9993], ["Ga", 0.6612, 0.8291, 0.9997], ["Ga", 0.4997, 0.9982, 0.0011], ["Ga", 0.6657, 0.3287, 0.999], ["Ga", 0.8343, 0.6657, 0.0027], ["Ga", 0.8338, 0.1639, 0.9996], ["N", 0.1635, 0.6641, 0.0151], ["N", 0.3323, 0.9962, 0.0148], ["N", 0.1688, 0.1648, 0.0145], ["N", 0.3331, 0.4997, 0.0134], ["N", 0.4971, 0.8307, 0.0146], ["N", 0.5031, 0.3352, 0.014], ["N", 0.6665, 0.6669, 0.0151], ["N", 0.8299, 0.9957, 0.0139], ["N", 0.6675, 0.1642, 0.0146], ["N", 0.8316, 0.4953, 0.0144], ["N", 0.0001, 0.8339, 0.0152], ["N", 0.0025, 0.3272, 0.0146], ["Ga", 0.1668, 0.6668, 0.0585], ["Ga", 0.333, 0.9991, 0.0585], ["Ga", 0.167, 0.167, 0.0582], ["Ga", 0.333, 0.4998, 0.0576], ["Ga", 0.4996, 0.8329, 0.0583], ["Ga", 0.5011, 0.3344, 0.0581], ["Ga", 0.6661, 0.667, 0.0585], ["Ga", 0.8325, 0.9993, 0.058], ["Ga", 0.6671, 0.1666, 0.0582], ["Ga", 0.8326, 0.4988, 0.0584], ["Ga", 0.0006, 0.834, 0.0587], ["Ga", 0.0008, 0.3319, 0.0582], ["N", 0.0, 0.5, 0.0727], ["N", 0.1667, 0.8333, 0.0727], ["N", 0.0, 0.0, 0.0727], ["N", 0.1667, 0.3333, 0.0727], ["N", 0.3333, 0.6667, 0.0727], ["N", 0.3333, 0.1667, 0.0727], ["N", 0.5, 0.5, 0.0727], ["N", 0.6667, 0.8333, 0.0727], ["N", 0.5, 0.0, 0.0727], ["N", 0.6667, 0.3333, 0.0727], ["N", 0.8333, 0.6667, 0.0727], ["N", 0.8333, 0.1667, 0.0727], ["Ga", 0.0, 0.5, 0.1167], ["Ga", 0.1667, 0.8333, 0.1167], ["Ga", 0.0, 0.0, 0.1167], ["Ga", 0.1667, 0.3333, 0.1167], ["Ga", 0.3333, 0.6667, 0.1167], ["Ga", 0.3333, 0.1667, 0.1167], ["Ga", 0.5, 0.5, 0.1167], ["Ga", 0.6667, 0.8333, 0.1167], ["Ga", 0.5, 0.0, 0.1167], ["Ga", 0.6667, 0.3333, 0.1167], ["Ga", 0.8333, 0.6667, 0.1167], ["Ga", 0.8333, 0.1667, 0.1167], ["N", 0.1667, 0.6667, 0.131], ["N", 0.3333, 1.0, 0.131], ["N", 0.1667, 0.1667, 0.131], ["N", 0.3333, 0.5, 0.131], ["N", 0.5, 0.8333, 0.131], ["N", 0.5, 0.3333, 0.131], ["N", 0.6667, 0.6667, 0.131], ["N", 0.8333, 1.0, 0.131], ["N", 0.6667, 0.1667, 0.131], ["N", 0.8333, 0.5, 0.131], ["N", 0.0, 0.8333, 0.131], ["N", 1.0, 0.3333, 0.131], ["Ga", 0.1667, 0.6667, 0.175], ["Ga", 0.3333, 1.0, 0.175], ["Ga", 0.1667, 0.1667, 0.175], ["Ga", 0.3333, 0.5, 0.175], ["Ga", 0.5, 0.8333, 0.175], ["Ga", 0.5, 0.3333, 0.175], ["Ga", 0.6667, 0.6667, 0.175], ["Ga", 0.8333, 1.0, 0.175], ["Ga", 0.6667, 0.1667, 0.175], ["Ga", 0.8333, 0.5, 0.175], ["Ga", 0.0, 0.8333, 0.175], ["Ga", 1.0, 0.3333, 0.175], ["N", 0.0, 0.5, 0.1894], ["N", 0.1667, 0.8333, 0.1894], ["N", 0.0, 0.0, 0.1894], ["N", 0.1667, 0.3333, 0.1894], ["N", 0.3333, 0.6667, 0.1894], ["N", 0.3333, 0.1667, 0.1894], ["N", 0.5, 0.5, 0.1894], ["N", 0.6667, 0.8333, 0.1894], ["N", 0.5, 0.0, 0.1894], ["N", 0.6667, 0.3333, 0.1894], ["N", 0.8333, 0.6667, 0.1894], ["N", 0.8333, 0.1667, 0.1894], ["Ga", 0.0, 0.5, 0.2333], ["Ga", 0.1667, 0.8333, 0.2333], ["Ga", 0.0, 0.0, 0.2333], ["Ga", 0.1667, 0.3333, 0.2333], ["Ga", 0.3333, 0.6667, 0.2333], ["Ga", 0.3333, 0.1667, 0.2333], ["Ga", 0.5, 0.5, 0.2333], ["Ga", 0.6667, 0.8333, 0.2333], ["Ga", 0.5, 0.0, 0.2333], ["Ga", 0.6667, 0.3333, 0.2333], ["Ga", 0.8333, 0.6667, 0.2333], ["Ga", 0.8333, 0.1667, 0.2333], ["N", 0.1667, 0.6667, 0.2477], ["N", 0.3333, 1.0, 0.2477], ["N", 0.1667, 0.1667, 0.2477], ["N", 0.3333, 0.5, 0.2477], ["N", 0.5, 0.8333, 0.2477], ["N", 0.5, 0.3333, 0.2477], ["N", 0.6667, 0.6667, 0.2477], ["N", 0.8333, 1.0, 0.2477], ["N", 0.6667, 0.1667, 0.2477], ["N", 0.8333, 0.5, 0.2477], ["N", 0.0, 0.8333, 0.2477], ["N", 1.0, 0.3333, 0.2477], ["H", 0.3333, 1.0, 0.2706], ["H", 0.1667, 0.1667, 0.2706], ["H", 0.3333, 0.5, 0.2706], ["H", 0.5, 0.8333, 0.2706], ["H", 0.6667, 0.6667, 0.2706], ["H", 0.6667, 0.1667, 0.2706], ["H", 0.8333, 0.5, 0.2706], ["H", 0.0, 0.8333, 0.2706], ["H", 1.0, 0.3333, 0.2706], ["O", 0.7078, 0.3793, 0.6732], ["Hf", 0.8593, 0.5985, 0.876], ["Hf", 0.6847, 0.1112, 0.8771], ["O", 0.0004, 0.4752, 0.9611], ["O", 0.6822, 0.4345, 0.8525], ["O", 0.3128, 0.7326, 0.7272], ["Hf", 0.5462, 0.8318, 0.8059], ["O", 0.7746, 0.1364, 0.7627], ["O", 0.4774, 0.9839, 0.902], ["Nb", 0.7859, 0.3888, 0.8203], ["O", 0.2691, 0.7343, 0.907], ["O", 0.4968, 0.0227, 0.7269], ["O", 0.6216, 0.8167, 0.6708], ["O", 0.6743, 0.537, 0.7929], ["Hf", 0.8745, 0.0451, 0.9261], ["O", 0.315, 0.6858, 0.9589], ["O", 0.8184, 0.6966, 0.6735], ["O", 0.9767, 0.1757, 0.7262], ["Nb", 0.7796, 0.4611, 0.7099], ["O", 0.2672, 0.6053, 0.8448], ["Hf", 0.3652, 0.3936, 0.6897], ["O", 0.9395, 0.5257, 0.91], ["Hf", 0.8161, 0.9753, 0.7512], ["O", 0.8901, 0.357, 0.7187], ["O", 0.6928, 0.5491, 0.9072], ["O", 0.7757, 0.709, 0.8568], ["O", 0.1923, 0.9695, 0.7183], ["O", 0.1016, 0.2909, 0.8335], ["Hf", 0.277, 0.4711, 0.8166], ["Nb", 0.995, 0.2913, 0.6929], ["O", 0.8719, 0.2161, 0.9018], ["O", 0.5588, 0.7013, 0.8373], ["O", 0.4753, 0.9988, 0.6715], ["O", 0.4497, 0.5813, 0.7154], ["O", 0.3787, 0.6691, 0.7889], ["O", 0.2981, 0.0931, 0.9051], ["O", 0.3997, 0.3125, 0.7239], ["O", 0.6871, 0.9676, 0.9056], ["O", 0.1685, 0.3272, 0.6708], ["O", 0.281, 0.9, 0.8554], ["Hf", 0.0112, 0.8503, 0.6974], ["Hf", 0.3638, 0.7734, 0.8678], ["O", 0.3524, 0.1593, 0.9602], ["Hf", 0.1849, 0.1555, 0.938], ["O", 0.3253, 0.6956, 0.671], ["Hf", 0.6045, 0.5433, 0.8318], ["Hf", 0.1495, 0.6386, 0.6973], ["O", 0.6563, 0.2469, 0.9032], ["O", 0.5302, 0.5305, 0.9588], ["O", 0.7098, 0.8595, 0.7849], ["Nb", 0.1774, 0.9612, 0.8744], ["O", 0.6378, 0.8187, 0.9577], ["Hf", 0.3194, 0.5616, 0.7502], ["Hf", 0.5369, 0.3876, 0.7627], ["O", 0.5348, 0.5224, 0.6682], ["Hf", 0.119, 0.6557, 0.9369], ["O", 0.7982, 0.8301, 0.9122], ["Hf", 0.5775, 0.1248, 0.7669], ["Hf", 0.4803, 0.8293, 0.9321], ["O", 0.1477, 0.4613, 0.7209], ["Hf", 0.4832, 0.8612, 0.6997], ["O", 0.0367, 0.7966, 0.8893], ["Hf", 0.962, 0.3215, 0.7587], ["O", 0.6636, 0.2965, 0.9578], ["O", 0.1922, 0.3144, 0.9576], ["O", 0.9343, 0.5509, 0.8403], ["O", 0.1246, 0.781, 0.6704], ["O", 0.14, 0.8124, 0.9593], ["O", 0.8542, 0.173, 0.6685], ["O", 0.8326, 0.672, 0.9614], ["Hf", 0.6652, 0.704, 0.7017], ["O", 0.4958, 0.7237, 0.8957], ["O", 0.1515, 0.4204, 0.7782], ["O", 0.1104, 0.0267, 0.8427], ["O", 0.8323, 0.014, 0.8526], ["O", 0.8426, 0.169, 0.958], ["O", 0.5627, 0.9204, 0.8511], ["O", 0.4024, 0.4144, 0.8344], ["O", 0.0287, 0.4738, 0.6693], ["Nb", 0.692, 0.658, 0.9375], ["O", 0.8934, 0.4151, 0.7849], ["O", 0.0217, 0.9909, 0.6702], ["O", 0.6372, 0.8641, 0.7262], ["O", 0.4994, 0.9722, 0.7945], ["O", 0.6736, 0.5432, 0.7262], ["O", 0.8578, 0.8452, 0.7247], ["O", 0.401, 0.4558, 0.7732], ["O", 0.4173, 0.1639, 0.7593], ["O", 0.6618, 0.3195, 0.7371], ["Hf", 0.381, 0.1155, 0.7141], ["O", 0.6134, 0.2875, 0.7963], ["O", 0.771, 0.235, 0.8401], ["Nb", 0.9987, 0.1034, 0.8292], ["Hf", 0.8368, 0.3328, 0.9318], ["O", 0.0529, 0.1058, 0.904], ["O", 0.9691, 0.0812, 0.7887], ["O", 0.006, 0.0205, 0.9594], ["Hf", 0.6872, 0.8224, 0.8721], ["Hf", 0.4857, 0.1336, 0.9304], ["O", 0.4966, 0.9955, 0.9591], ["O", 0.3591, 0.2105, 0.6723], ["O", 0.9672, 0.6293, 0.7147]]}, "definitions": "The barrier for holes is the channel's valence edge less the insulator's, and that for electrons is the insulator's conduction edge less the channel's. By our own rule, the glass's valence edge passes over one filled level for every 20 anions, which in oxides usually puts it 0.2 to 0.7 eV under the highest, and with nitrogen can put it further. Its conduction edge passes over up to as many empty levels that are spread over fewer than ten atoms.", "run_times": ["r²SCAN and HSE06 on the channel's crystal (4 atoms): 11 s on 16 vCPUs (Intel Xeon).", "melt, quench and vibrations of the glass with PET-MAD, 6 runs (93 atoms): 2,270 to 2,633 s each on 4 vCPUs (AMD EPYC).", "r²SCAN relaxation of the glass in the DFT code, 6 runs (93 atoms): 191 to 855 s each on 16 vCPUs (AMD EPYC, Intel Xeon).", "levels of the glass in the DFT code, once with HSE06 and twice with dielectric-dependent PBE0, 6 runs (93 atoms): 351 to 581 s each on 16 vCPUs (AMD EPYC).", "melt and quench of the insulator on the channel with PET-MAD, 10 runs (270 atoms): 647 to 4,005 s each on 16 vCPUs (AMD EPYC, Intel Xeon).", "r²SCAN relaxation of the stack in the DFT code, 10 runs (360 atoms): 388 to 1,574 s each on 16 vCPUs (AMD EPYC, Intel Xeon)."]}